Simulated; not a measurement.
{"formula": "YGa", "space_group": "Pm-3m", "property": "optical response and colour of a metal", "method": {"name": "r²SCAN", "program": "dft", "known_error": "In our tests on 21 metals, its reflectance near 633 nm missed the measured one by 4 percentage points in the median, but by 19 to 28 in copper, TiN and AuAl₂, and in an earlier test by 38 in VN."}, "notes": ["The spectrum is that of independent particles, without local fields or spin–orbit coupling. The free electrons' damping isn't calculated, but taken as 0.1 eV. The transitions between bands are smeared by 0.1 eV, and their lifetimes, which would smooth peaks and dips, are left out.", "A reflectance is a flat surface's at normal incidence, and the colour is that of its mirror reflection in daylight. They and ε are means over polarisations. The film is free-standing and has that mean ε, and the sunlight is AM1.5G. The sphere is far smaller than the wavelength, and a value for a range is a mean over photon energy.", "The lowest plasmon is taken as the first energy at which ε₁ rises through zero with an ε₂ under 2, or under 5 if that zero is sharp. The strongest peak of energy loss can lie far higher. Over 8 eV ε₁ often grazes zero, so the plasmon can be many eV wide, and another zero could have counted. Its energy hasn't been tested against measurement."], "structure": {"cell": {"a": 3.566}, "sites": [["Y", "1a", 0, 0, 0], ["Ga", "1b", 0.5, 0.5, 0.5]], "relaxed_in": "r²SCAN", "starting_structure": "a calculated one from the Alexandria database"}, "values": {"unscreened_plasma_energy_of_free_electrons_eV": 4.23, "lowest_plasmon_eV": 13.63, "interband_onset_eV": 0.48, "reflectance_percent": {"450 nm": 65, "550 nm": 61, "633 nm": 62, "650 nm": 62}, "permittivity_at_633_nm": {"ε1": -3.1, "ε2": 31}, "interband_ε2": {"0.5 eV": 1.3, "0.75 eV": 7.4, "1 eV": 24, "1.25 eV": 44, "1.5 eV": 38, "2 eV": 30, "3 eV": 14, "5 eV": 4.8}, "plasmonic_quality_−ε1/ε2_at_633_nm": 0.1, "colour_CIELAB": {"L*": 83, "a*": 1, "b*": -3, "C*": 3}, "sunlight_absorbed_by_an_opaque_piece_percent": 39, "daylight_through_a_10_nm_film_percent": 15, "absorption_of_a_small_sphere_in_water_um2_per_um3": {"400 to 700 nm": 11, "700 to 1350 nm": 3.0}, "mean_interband_ε2_from_800_to_2500_nm": 24}, "ground_state": {"method": "r²SCAN", "program": "dft", "energy_above_hull_meV_per_atom": 118, "magnetic_order": "none"}, "notes_on_the_results": {"notes": ["The mean ε₁ first rises through zero at 0.65 eV, but with an ε₂ of 11 that is too damped to count as a plasmon. The lowest zero that is sharp, or has little loss, is the plasmon at 13.63 eV.", "Up to 8 eV, the mean ε₂ of the transitions between bands has local peaks of 44 at 1.3 eV, 6.6 at 5.2 eV and 8.4 at 6.4 eV. It first reaches 1 at 0.48 eV. A clear window, in which it stays under 1 just above the plasmon, is looked for only where the plasmon lies under 5 eV.", "Between 0.5 and 5 eV, a small sphere of it in water absorbs with its most prominent peak at 4.68 eV, where its cross-section for each volume is 135 μm² per μm³ and ε is −3.5 + 3.7i. The sphere's plasmon needs ε₁ near −3.5 and a small ε₂.", "The remaining notes are on the crystal's structure and ground state.", "The crystal lies 118 meV per atom above another structure of this formula, a measured one (COD 2310244) in space group Cmcm."]}, "run_times": {"this_property": ["r²SCAN single point with independent-particle optics (2 atoms, 1,372 k-points, 32 bands, k·p interpolation between the k-points): 19 s on 4 vCPUs (Intel Xeon)."]}}